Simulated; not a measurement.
{"formula": "Ba(IO3)2", "space_group": "C2/c", "property": "spin–orbit splittings at the band edges", "method": {"name": "r²SCAN with spin–orbit coupling", "program": "dft", "known_error": "In our tests on 11 semiconductors with no atom heavier than tellurium, r²SCAN's split-off energies were typically 5% under the measured ones (in Carrier and Wei, arXiv:cond-mat/0403409), while its gaps are usually too narrow, and its spin splittings have had only one test against measurement (Sakano et al., arXiv:1205.3005)."}, "notes": ["The bands, and so the gap, were made self-consistent with spin–orbit coupling, with no atom moved.", "The crystal has an inversion, which with time reversal keeps every level twofold, so no band's spins are split.", "Coordinates of k are in the reciprocal axes of the conventional cell.", "The remaining notes are on the crystal's structure and ground state.", "The gap in r²SCAN is typically 20 to 30% too narrow, by our tests."], "values": {"r²SCAN_gap_without_the_coupling_eV": 4.13, "r²SCAN_gap_with_the_coupling_eV": 4.09, "valence_top_at": "near k = (0.33, 0, 0)", "conduction_bottom_at": "zone-boundary point k = (0.5, 0.5, 0)", "valence_spin_splitting_meV": 0, "valence_spin_splitting_coefficient_α_eV_Å": 0, "conduction_spin_splitting_meV": 0, "conduction_spin_splitting_coefficient_α_eV_Å": 0}, "structure": {"cell": {"a": 12.508, "b": 8.077, "c": 8.496, "beta": 128.44}, "sites": [["Ba", "4e", 0, 0.1386, 0.25], ["I", "8f", 0.1822, 0.4703, 0.6934], ["O", "8f", 0.0834, 0.3416, 0.0783], ["O", "8f", 0.1465, 0.055, 0.6506], ["O", "8f", 0.1842, 0.3991, 0.4926]], "relaxed_in": "r²SCAN", "starting_structure": "a calculated one from the Materials Project"}, "ground_state": {"method": "r²SCAN", "program": "dft", "energy_above_hull_meV_per_atom": 0, "magnetic_order": "none"}, "notes_on_the_results": {"notes": ["Without the coupling, neither edge is a threefold level that lies clear of the other bands, so no split-off energy is given."]}, "run_times": {"this_property": ["r²SCAN+SOC single point with band energies (18 atoms, 3×3×3 k-mesh, with a search for the band edges over many further k-points): 18 s on 16 vCPUs (AMD EPYC)."]}}